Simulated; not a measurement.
{"material": "amorphous SiO₂/largely crystalline HfO₂ with an oxide layer of 75% Li and 25% Na", "family": "dipole layers between amorphous silica and largely crystalline hafnia", "design": {"dopant": "Li", "codopant": "Na", "share": 25}, "added_cations_1e14_per_cm2": {"Li": 5.44, "Na": 1.81}, "method": "Learned potentials made this structure. NEP89 quenched the two films, and PET-MAD relaxed them, and then, with every mass set to 25 u, melted the middle of the stack at 5000 K, held it at 3200 K for 4.5 ps, cooled it to 1400 K in 9 ps and then to 100 K, and relaxed it. r²SCAN at 500 eV (PAW, Γ point, dipole correction) then relaxed it for up to 12 steps, towards 0.12 eV/Å. Atoms tagged 0 stayed where the potentials put them, and those tagged 2 moved as one body. The undoped stacks' and crystalline oxides' values were calculated beforehand in the DFT code, with the same PAW files. A threshold shift is the vacuum step of a blank, which is the same stack with a layer of HfO₂, less this stack's.", "check_against_measurements": "This method missed its check: for six elements, differences between mean shifts were 0.32 V off, where 0.25 was allowed and predicting no change gives 0.44. That supports a large change's direction, and not its size. The other quantities are unchecked. No measured shift was compared for Li. No measured shift was compared for Na.", "limits": "There is no silicon channel, gate metal or fixed charge, and the layer was put at the interface by hand. The potentials have no explicit long-range electrostatics. PET-MAD's energies favour large dipoles more than r²SCAN's do, so it probably exaggerates differences between layers. The slab's free faces can set its gap. The melt's height is fixed by an assumed volume for each oxide, which the added thickness mostly repeats.", "note": "This is one small glass. Its step scatters from glass to glass by 0.6 to 1.2 V, depending on the layer, so only the mean of many is a prediction. A state's shares are as the DFT code divides it among the atoms, and another division would give other shares.", "zero_of_the_shifts": "The blank only adds HfO₂ to HfO₂, which should shift nothing, yet its vacuum step lies 0.26 ± 0.05 V from that of the stack with no layer, for an unknown cause. So the zero of these shifts is unsure by about that much, and those from the blank were mostly more negative than the measured ones.", "threshold_shift_of_all_cells_V": {"mean": -1.028, "standard_error": 0.078, "cells": 127, "mean_from_the_stack_with_no_layer": -0.762}, "r2SCAN": {"vacuum_step_hafnia_less_silica_eV": -0.241, "slab_gap_eV": 4.143, "highest_filled_state_shares": {"Si": 0.0, "O": 0.92, "Hf": 0.05, "Li": 0.02, "Na": 0.0}, "lowest_empty_state_shares": {"Si": 0.0, "O": 0.39, "Hf": 0.6, "Li": 0.0, "Na": 0.0}, "threshold_shift_V": -1.131, "largest_force_left_eV_per_angstrom": 0.114, "dopants": {"Li": {"effective_coordination_number": 2.94, "oxygen_bond_angstrom": 1.919, "share_of_its_oxygens_on_Si": 0.25, "share_of_its_oxygens_on_Hf": 0.88}, "Na": {"effective_coordination_number": 5.41, "oxygen_bond_angstrom": 2.496, "share_of_its_oxygens_on_Si": 0.75, "share_of_its_oxygens_on_Hf": 0.42}}, "Si_O_Si_bridges": 45, "oxygens_on_one_Si": 7, "O_O_bonds": 0}, "structure_from_the_learned_potentials": {"cell_angstrom": [10.5, 10.5, 27.0], "elements": "Si Si Si O Si O Si O O O O Si Si Si Si O O Si O Si Si O O Si O Si O O Si O O Si O Si O Si Si O Si Si Si O O O O O O O O Si O O O O Si O O O O O O O O O O O O O O O O O O Hf Hf O O O O O O O O O Hf O O O O O O O O Hf O O O Hf O Hf O O Hf O Hf Hf Hf O O O Hf O O Hf Hf O O Hf O O Hf Hf O O O Hf Hf O O Hf Hf O Hf O O O O Hf Hf O O Hf O O Li O Li Li O O Na Li Li O Li Na", "tags": "101111000111011101011101101001101000010001110000010101001001000001010111211112112111222122212111221211221122222222112222112121111211212112121221111111111111", "positions_angstrom": [[4.352, 7.387, 10.389], [4.583, 10.281, 5.983], [5.598, 5.185, 12.062], [1.304, 0.58, 14.285], [10.404, 8.856, 11.724], [8.259, 3.923, 9.951], [7.96, 3.932, 8.369], [3.571, 0.845, 5.225], [2.392, 4.998, 7.487], [0.138, 2.107, 10.816], [5.706, 7.145, 9.429], [8.515, 5.13, 11.017], [2.43, 1.911, 5.742], [3.597, 0.074, 11.293], [4.423, 2.726, 10.396], [3.172, 0.472, 9.653], [4.439, 0.126, 7.586], [1.65, 2.377, 11.355], [9.932, 1.533, 7.241], [0.161, 3.99, 13.194], [9.282, 1.202, 11.102], [4.658, 6.488, 11.72], [4.771, 2.489, 8.764], [2.084, 9.816, 13.62], [5.244, 3.93, 11.057], [3.667, 1.329, 8.388], [3.119, 6.698, 9.586], [2.744, 3.464, 5.314], [8.448, 7.494, 6.54], [9.647, 7.646, 12.466], [4.255, 8.999, 10.71], [3.612, 7.319, 6.27], [2.249, 0.961, 11.819], [7.721, 10.218, 5.802], [0.664, 5.128, 5.621], [2.115, 6.365, 8.319], [6.062, 6.389, 8.009], [8.1, 1.814, 11.931], [2.249, 4.91, 5.862], [8.604, 1.15, 8.095], [9.87, 1.815, 5.638], [2.816, 3.024, 10.383], [10.469, 8.503, 10.129], [8.845, 6.407, 10.058], [9.361, 3.34, 5.3], [0.924, 1.578, 5.173], [7.606, 2.42, 7.91], [9.434, 7.773, 7.818], [8.337, 8.736, 5.499], [9.959, 7.251, 9.258], [4.711, 6.505, 7.148], [3.653, 9.999, 12.997], [7.852, 10.403, 7.414], [9.67, 10.295, 11.867], [9.651, 4.77, 6.044], [9.295, 4.494, 7.616], [0.664, 6.238, 8.95], [6.132, 10.405, 5.456], [3.072, 6.178, 5.214], [10.08, 2.698, 13.955], [4.128, 8.732, 5.684], [7.008, 7.414, 7.234], [8.808, 6.131, 5.709], [6.715, 4.896, 7.998], [2.352, 7.602, 7.28], [1.386, 9.031, 12.338], [8.712, 0.802, 5.058], [2.006, 8.708, 14.833], [2.51, 1.845, 7.369], [8.806, 0.713, 9.603], [7.146, 5.529, 11.756], [1.54, 3.555, 12.473], [8.661, 1.747, 21.868], [0.813, 4.948, 16.617], [0.474, 9.201, 16.349], [2.524, 5.996, 16.066], [4.515, 0.136, 16.224], [8.631, 3.498, 19.914], [4.846, 3.528, 16.241], [9.622, 4.709, 12.119], [0.976, 8.733, 21.942], [10.003, 8.717, 18.182], [7.484, 8.293, 17.264], [9.834, 5.161, 18.253], [4.785, 5.235, 20.398], [8.664, 8.739, 21.878], [8.628, 10.486, 19.922], [9.42, 8.665, 15.022], [5.905, 3.488, 20.102], [3.415, 1.739, 21.88], [8.634, 6.997, 19.913], [4.257, 1.765, 18.222], [0.661, 6.991, 20.113], [3.486, 3.614, 17.734], [5.206, 6.717, 15.954], [9.897, 3.502, 16.295], [3.416, 8.73, 21.868], [7.375, 6.988, 21.495], [1.622, 0.424, 16.947], [10.041, 5.243, 20.4], [4.587, 8.521, 18.271], [7.319, 3.323, 15.906], [7.369, 3.493, 21.494], [3.382, 6.968, 19.92], [8.99, 7.009, 17.774], [3.345, 10.306, 17.724], [10.041, 8.738, 20.411], [3.375, 10.492, 19.924], [3.376, 3.479, 19.915], [3.414, 5.226, 21.874], [10.041, 1.74, 20.407], [0.974, 1.741, 21.937], [0.971, 5.241, 21.932], [7.372, 10.49, 21.502], [2.984, 6.798, 17.818], [7.963, 5.776, 14.679], [0.653, 3.49, 20.116], [2.126, 10.486, 21.512], [6.225, 8.736, 21.926], [0.654, 10.488, 20.128], [8.525, 3.252, 17.797], [5.994, 7.122, 17.679], [6.22, 5.239, 21.924], [1.961, 3.161, 16.495], [8.661, 5.247, 21.865], [6.217, 4.976, 15.434], [5.949, 1.699, 16.373], [7.234, 1.646, 17.848], [7.328, 5.602, 17.479], [2.124, 6.982, 21.505], [9.547, 6.845, 14.281], [2.119, 8.554, 17.569], [4.784, 1.74, 20.404], [6.694, 0.651, 14.877], [6.222, 1.746, 21.927], [9.878, 1.926, 18.336], [10.398, 6.814, 16.3], [4.792, 8.734, 20.402], [0.525, 1.758, 15.773], [5.9, 10.489, 20.118], [9.668, 0.36, 16.157], [2.125, 3.486, 21.503], [5.907, 6.985, 20.104], [4.6, 5.419, 18.273], [6.406, 1.804, 12.426], [1.966, 5.126, 18.309], [7.945, 9.676, 15.807], [3.097, 7.118, 14.752], [0.399, 5.195, 14.298], [5.447, 4.748, 13.591], [6.191, 9.59, 9.083], [8.793, 0.353, 18.063], [8.739, 3.741, 14.85], [4.809, 1.342, 11.295], [5.051, 10.206, 14.48], [8.771, 0.668, 13.868]]}, "structure_after_r2SCAN": {"cell_angstrom": [10.5, 10.5, 27.0], "elements": "Si Si Si O Si O Si O O O O Si Si Si Si O O Si O Si Si O O Si O Si O O Si O O Si O Si O Si Si O Si Si Si O O O O O O O O Si O O O O Si O O O O O O O O O O O O O O O O O O Hf Hf O O O O O O O O O Hf O O O O O O O O Hf O O O Hf O Hf O O Hf O Hf Hf Hf O O O Hf O O Hf Hf O O Hf O O Hf Hf O O O Hf Hf O O Hf Hf O Hf O O O O Hf Hf O O Hf O O Li O Li Li O O Na Li Li O Li Na", "tags": "101111000111011101011101101001101000010001110000010101001001000001010111211112112111222122212111221211221122222222112222112121111211212112121221111111111111", "positions_angstrom": [[4.338, 7.438, 10.374], [4.583, 10.281, 5.983], [5.576, 5.239, 12.001], [1.146, 0.451, 14.321], [10.445, 8.915, 11.631], [8.258, 3.937, 9.947], [7.96, 3.932, 8.369], [3.571, 0.845, 5.225], [2.392, 4.998, 7.487], [0.137, 2.177, 10.757], [5.692, 7.167, 9.413], [8.496, 5.165, 10.988], [2.43, 1.911, 5.742], [3.574, 0.148, 11.292], [4.425, 2.762, 10.384], [3.139, 0.487, 9.65], [4.439, 0.126, 7.586], [1.644, 2.462, 11.301], [9.932, 1.533, 7.241], [0.194, 4.089, 13.142], [9.297, 1.268, 11.087], [4.643, 6.554, 11.71], [4.771, 2.489, 8.764], [2.06, 9.823, 13.569], [5.208, 4.024, 10.968], [3.667, 1.329, 8.388], [3.109, 6.724, 9.581], [2.744, 3.464, 5.314], [8.448, 7.494, 6.54], [9.672, 7.706, 12.348], [4.256, 9.046, 10.697], [3.612, 7.319, 6.27], [2.231, 1.064, 11.833], [7.721, 10.218, 5.802], [0.664, 5.128, 5.621], [2.115, 6.365, 8.319], [6.062, 6.389, 8.009], [8.145, 1.865, 11.963], [2.249, 4.91, 5.862], [8.604, 1.15, 8.095], [9.87, 1.815, 5.638], [2.814, 3.06, 10.315], [10.504, 8.55, 10.043], [8.845, 6.434, 10.029], [9.361, 3.34, 5.3], [0.924, 1.578, 5.173], [7.606, 2.42, 7.91], [9.434, 7.773, 7.818], [8.337, 8.736, 5.499], [9.974, 7.261, 9.244], [4.711, 6.505, 7.148], [3.626, 10.071, 12.967], [7.852, 10.403, 7.414], [9.72, 10.348, 11.804], [9.651, 4.77, 6.044], [9.295, 4.494, 7.616], [0.665, 6.228, 8.945], [6.132, 10.405, 5.456], [3.072, 6.178, 5.214], [10.175, 2.768, 13.899], [4.128, 8.732, 5.684], [7.008, 7.414, 7.234], [8.808, 6.131, 5.709], [6.715, 4.896, 7.998], [2.352, 7.602, 7.28], [1.431, 9.074, 12.23], [8.712, 0.802, 5.058], [2.039, 8.676, 14.735], [2.51, 1.845, 7.369], [8.791, 0.746, 9.607], [7.121, 5.589, 11.693], [1.55, 3.695, 12.364], [8.634, 1.935, 21.726], [0.772, 5.096, 16.521], [0.503, 9.365, 16.167], [2.531, 6.072, 15.982], [4.523, 0.278, 16.109], [8.604, 3.686, 19.771], [4.807, 3.709, 16.124], [9.591, 4.761, 12.103], [0.95, 8.921, 21.799], [9.984, 8.882, 18.028], [7.457, 8.461, 17.108], [9.787, 5.341, 18.118], [4.759, 5.423, 20.256], [8.638, 8.928, 21.735], [8.602, 10.675, 19.779], [9.418, 8.809, 14.857], [5.879, 3.677, 19.959], [3.389, 1.928, 21.738], [8.607, 7.186, 19.77], [4.228, 1.953, 18.068], [0.634, 7.18, 19.97], [3.442, 3.808, 17.6], [5.17, 6.909, 15.798], [9.822, 3.684, 16.156], [3.39, 8.919, 21.726], [7.348, 7.177, 21.352], [1.599, 0.589, 16.869], [10.014, 5.432, 20.257], [4.56, 8.71, 18.132], [7.283, 3.511, 15.781], [7.343, 3.681, 21.352], [3.355, 7.157, 19.778], [8.966, 7.198, 17.642], [3.332, 10.476, 17.61], [10.014, 8.926, 20.268], [3.349, 10.68, 19.781], [3.35, 3.668, 19.772], [3.388, 5.414, 21.732], [10.015, 1.929, 20.264], [0.948, 1.93, 21.794], [0.945, 5.429, 21.79], [7.346, 10.679, 21.36], [2.927, 6.966, 17.71], [7.935, 5.953, 14.555], [0.627, 3.679, 19.973], [2.099, 10.675, 21.369], [6.199, 8.924, 21.783], [0.628, 10.676, 19.986], [8.464, 3.444, 17.659], [5.95, 7.309, 17.531], [6.194, 5.428, 21.781], [1.894, 3.308, 16.425], [8.635, 5.436, 21.722], [6.206, 5.151, 15.335], [5.885, 1.896, 16.222], [7.195, 1.824, 17.682], [7.275, 5.776, 17.353], [2.098, 7.171, 21.362], [9.553, 6.959, 14.178], [2.098, 8.73, 17.433], [4.758, 1.928, 20.261], [6.564, 0.985, 14.58], [6.196, 1.934, 21.785], [9.872, 2.129, 18.153], [10.383, 6.97, 16.173], [4.766, 8.923, 20.259], [0.423, 1.902, 15.796], [5.874, 10.678, 19.975], [9.57, 0.485, 16.081], [2.098, 3.675, 21.36], [5.88, 7.173, 19.961], [4.567, 5.614, 18.13], [6.546, 1.686, 12.792], [1.905, 5.316, 18.223], [8.009, 9.748, 15.777], [3.27, 7.162, 14.704], [0.408, 5.31, 14.216], [5.424, 4.804, 13.525], [6.167, 9.627, 9.132], [8.765, 0.542, 17.926], [8.682, 3.783, 14.664], [4.789, 1.391, 11.288], [5.0, 10.385, 14.361], [8.885, 0.616, 13.812]]}, "run_times": ["melt and quench of 2 cells with the learned potential PET-MAD, 64 runs (156 atoms): 2,222 to 4,991 s each on 4 vCPUs (AMD EPYC, Intel Xeon).", "r²SCAN relaxation, 127 runs (156 atoms): 95 to 758 s each on 16 vCPUs (AMD EPYC, Intel Xeon).", "HSE06 single point, 4 runs (156 atoms): 324 to 595 s each on 16 vCPUs (AMD EPYC, Intel Xeon)."]}